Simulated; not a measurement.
{"material": "amorphous Ta₆₇Zr₃₃ oxide", "family": "optical oxide films and glasses", "design": {"base": "Ta", "second": "Zr", "second_percent": 33, "third": null, "third_percent": 0, "fourth": null, "fourth_percent": 0}, "nominal_atomic_percent": {"O": 70.01, "Ta": 20.09, "Zr": 9.9}, "method": "One cell of this glass, which learned potentials quenched from the melt and DFT then relaxed. One cell's values scatter about the glass's. Springs kept the hot anions from pairing. So fast a quench leaves more disorder than a real glass has, and the composition may really crystallise or unmix. VASP then calculated the cells in r²SCAN+rVV10 at one k-point, without spin. A cell counts as relaxed if no force is over 0.15 eV/Å. A learned potential proposes how the ions follow a strain or a field, and directions in which it slides are pinned. That can leave one cell's modulus a fifth too high. The moduli are Voigt's averages, an upper bound. Neighbours are counted within 1.32 times the cation's usual distance to its three nearest anions, and their means are over the cations. The mean bond length averages each kind of bond's median. The formation energy is from the elements' crystals and molecules, whose runs had their own cutoff and k-meshes, with no correction. The electrons' responses are plain r²SCAN's. The spectrum is of independent electrons on a finer mesh, with the empty bands raised by HSE06's shift. Tauc's line is fitted where α is 30,000 to 200,000 per cm, and no gap is given where it ends well below the cells' lowest transitions. The index is at 633 nm, from ε∞ in a finite field, with that spectrum's dispersion.", "check_against_measurements": {"summary": "Against measurements on dense films and bulk glasses of oxides and oxynitrides, this method's mean error, and its root-mean-square error in a change, were: density 1% low and 5% (45 cases); Young's modulus 18% low and 21% (29 cases); index 1% high and 3% (34 cases); dielectric constant κ 3% low and 37% (76 cases); Tauc gap 13% low and 23% (31 cases, and 1 with no value). Over amorphous materials of all sorts, they were 1% high and 2% for 50 bond lengths, and 1% high and 13% for 53 coordination numbers. No formation energy or thermal conductivity was compared.", "properties": {"density": {"bar": "met", "least_change_taken_as_resolved": "12%"}, "Young's modulus": {"bar": "missed, with an error in a change of 21% (23% among films), against a bar of 11% and 64% for predicting no change", "least_change_taken_as_resolved": "26%"}, "refractive index": {"bar": "missed, with an error in a change of 4.1% among films, against a bar of 3.5% and 19% for predicting no change", "least_change_taken_as_resolved": "7%"}, "dielectric constant κ": {"bar": "missed, with an error in a change of 37% (45% among films), against a bar of 15% and 90% for predicting no change", "least_change_taken_as_resolved": "57%"}, "Tauc gap": {"bar": "missed, with an error in a change of 23%, against a bar of 9% and 39% for predicting no change", "least_change_taken_as_resolved": "26%"}, "mean bond length": {"bar": "missed, with an error in a change of 2.7% among films, against a bar of 2% and 22% for predicting no change", "least_change_taken_as_resolved": "4%"}, "mean coordination number": {"bar": "missed, with an error in a change of 13% (15% among films), against a bar of 10% and 69% for predicting no change", "least_change_taken_as_resolved": "17%"}}}, "known_limit": "In the comparison with measurements, five of nine films with much La or Zr had a calculated κ of 1.6 to 1.8 times the measured one, though two of LaLuO₃ had a third too little. So a rise in κ that comes from adding either may not be real.", "atoms_in_the_cell": {"O": 70, "Ta": 20, "Zr": 10}, "density_g_per_cm3": 7.092, "youngs_modulus_gpa": 89.071, "mean_coordination": 5.767, "mean_bond_length_angstrom": 2.007, "formation_energy_ev_per_atom": -3.208, "static_dielectric_constant": 18.905, "refractive_index": 2.134, "tauc_gap_ev": 4.767, "bulk_modulus_gpa": 48.541, "shear_modulus_gpa": 37.294, "electronic_dielectric_constant": 4.375, "hse06_gap_between_levels_at_gamma_ev": 4.773, "failures": [], "structure_from_the_learned_potential": {"cubic_cell_side_angstrom": 11.033, "positions_angstrom": {"O": [[8.564, 0.105, 10.776], [5.132, 6.864, 10.646], [1.106, 10.29, 2.993], [0.964, 1.941, 7.361], [0.365, 1.705, 1.773], [0.766, 8.524, 9.22], [8.238, 2.394, 9.046], [8.556, 10.474, 4.615], [4.234, 10.744, 3.38], [10.683, 5.432, 4.588], [2.931, 7.744, 8.374], [4.236, 5.04, 1.371], [3.555, 2.962, 6.375], [10.243, 0.324, 9.014], [9.21, 9.728, 2.181], [8.143, 7.042, 2.929], [8.811, 7.574, 9.609], [8.034, 4.899, 5.212], [8.752, 3.862, 2.9], [4.293, 9.855, 9.144], [7.606, 9.495, 8.077], [2.513, 5.756, 3.885], [4.286, 5.492, 6.935], [0.268, 10.182, 0.463], [10.984, 0.317, 5.325], [6.71, 0.764, 7.232], [1.799, 7.056, 6.321], [10.163, 9.241, 7.099], [10.441, 6.8, 7.576], [6.941, 1.16, 1.899], [1.129, 4.428, 1.809], [9.881, 3.652, 6.918], [6.105, 3.453, 2.848], [4.652, 8.034, 2.452], [0.502, 2.534, 10.049], [3.498, 3.024, 3.5], [10.945, 2.938, 3.895], [6.335, 3.606, 7.565], [8.566, 2.229, 4.966], [10.189, 7.644, 0.852], [1.741, 10.582, 7.728], [6.818, 9.357, 3.14], [3.003, 8.617, 0.088], [4.197, 11.012, 6.887], [4.239, 1.654, 1.052], [10.489, 8.342, 3.973], [6.069, 1.334, 4.559], [5.307, 8.197, 7.403], [9.22, 2.497, 0.792], [5.323, 5.653, 4.113], [3.904, 2.01, 8.656], [6.257, 0.228, 9.445], [7.259, 5.359, 9.972], [7.012, 8.299, 0.614], [5.335, 10.241, 0.679], [9.89, 5.131, 0.949], [8.238, 7.956, 5.681], [1.48, 4.781, 8.005], [1.202, 7.503, 2.358], [9.046, 0.716, 7.01], [7.81, 6.254, 7.52], [6.071, 9.891, 5.618], [2.502, 1.02, 5.067], [7.062, 5.229, 1.337], [9.925, 4.551, 9.222], [6.283, 3.115, 0.002], [3.943, 8.153, 5.053], [2.451, 0.18, 10.303], [4.372, 4.48, 9.55], [1.297, 6.133, 10.105]], "Ta": [[2.369, 9.526, 9.489], [8.581, 8.636, 4.044], [5.685, 10.095, 7.72], [10.562, 3.465, 2.005], [10.851, 10.916, 7.161], [3.84, 7.266, 6.738], [0.241, 3.48, 8.442], [4.549, 3.735, 7.791], [1.094, 6.807, 8.326], [5.525, 5.031, 10.915], [7.55, 0.74, 5.48], [8.131, 0.616, 8.793], [8.741, 7.857, 7.748], [0.018, 9.117, 1.977], [9.556, 3.842, 5.081], [5.119, 9.316, 4.052], [7.409, 2.936, 1.47], [2.819, 1.255, 6.891], [4.803, 8.412, 0.672], [3.918, 4.811, 3.208]], "Zr": [[4.873, 1.645, 2.953], [7.196, 5.359, 3.463], [8.387, 6.723, 0.355], [7.443, 10.219, 1.162], [8.116, 4.476, 8.346], [0.91, 6.86, 4.454], [0.612, 6.159, 0.875], [0.963, 1.029, 3.831], [10.584, 0.959, 10.956], [4.404, 0.804, 10.354]]}}, "structure_relaxed_by_dft": {"cubic_cell_side_angstrom": 10.978, "positions_angstrom": {"O": [[8.557, 0.117, 10.733], [5.085, 6.843, 10.535], [1.143, 10.252, 2.948], [0.967, 1.909, 7.328], [0.392, 1.683, 1.751], [0.707, 8.464, 9.169], [8.211, 2.4, 9.011], [8.521, 10.44, 4.563], [4.214, 10.681, 3.371], [10.616, 5.405, 4.529], [2.897, 7.737, 8.353], [4.207, 5.04, 1.349], [3.512, 2.951, 6.335], [10.211, 0.316, 8.954], [9.186, 9.69, 2.13], [8.112, 7.014, 2.859], [8.776, 7.526, 9.553], [7.976, 4.877, 5.208], [8.708, 3.848, 2.901], [4.273, 9.778, 9.215], [7.603, 9.468, 8.043], [2.492, 5.733, 3.869], [4.28, 5.481, 6.904], [0.339, 10.086, 0.392], [10.973, 0.325, 5.268], [6.647, 0.77, 7.255], [1.789, 7.028, 6.306], [10.124, 9.167, 7.015], [10.358, 6.718, 7.487], [6.88, 1.177, 1.924], [1.176, 4.373, 1.794], [9.832, 3.615, 6.882], [6.038, 3.471, 2.849], [4.647, 7.977, 2.415], [0.506, 2.537, 10.008], [3.427, 3.007, 3.493], [10.905, 2.906, 3.873], [6.312, 3.575, 7.499], [8.506, 2.198, 4.947], [10.186, 7.583, 0.836], [1.733, 10.498, 7.701], [6.796, 9.317, 3.1], [2.918, 8.554, 0.131], [4.164, 10.879, 6.899], [4.163, 1.676, 1.09], [10.456, 8.32, 3.927], [5.99, 1.392, 4.621], [5.318, 8.155, 7.394], [9.176, 2.488, 0.801], [5.279, 5.664, 4.123], [3.888, 1.975, 8.593], [6.245, 0.2, 9.468], [7.231, 5.324, 9.918], [6.965, 8.286, 0.567], [5.278, 10.226, 0.727], [9.875, 5.098, 0.967], [8.188, 7.902, 5.623], [1.493, 4.75, 7.92], [1.235, 7.475, 2.347], [8.993, 0.69, 6.965], [7.692, 6.246, 7.481], [6.075, 9.875, 5.583], [2.558, 0.969, 5.052], [7.028, 5.181, 1.325], [9.883, 4.557, 9.178], [6.207, 3.081, 0.001], [3.896, 8.148, 5.048], [2.409, 0.232, 10.246], [4.303, 4.436, 9.502], [1.311, 6.071, 10.03]], "Ta": [[2.295, 9.476, 9.495], [8.546, 8.608, 3.99], [5.647, 10.043, 7.765], [10.525, 3.449, 1.993], [10.806, 10.852, 7.093], [3.826, 7.255, 6.732], [0.238, 3.474, 8.392], [4.523, 3.72, 7.735], [1.07, 6.77, 8.261], [5.487, 5.015, 10.833], [7.478, 0.705, 5.487], [8.111, 0.612, 8.771], [8.69, 7.814, 7.683], [0.052, 9.066, 1.949], [9.495, 3.805, 5.036], [5.099, 9.253, 4.032], [7.37, 2.948, 1.456], [2.812, 1.227, 6.886], [4.765, 8.388, 0.634], [3.898, 4.789, 3.186]], "Zr": [[4.836, 1.647, 2.989], [7.141, 5.354, 3.468], [8.369, 6.692, 0.355], [7.386, 10.195, 1.15], [8.074, 4.463, 8.27], [0.9, 6.839, 4.443], [0.682, 6.112, 0.87], [1.037, 1.046, 3.787], [10.582, 0.941, 10.896], [4.365, 0.833, 10.351]]}}, "run_times": ["melt and quench on the learned potential PET-MAD-S 1.6 (with VASP's single points, to correct its pressure), 6 runs (97 to 100 atoms): 3,324 to 7,457 s each on 4 vCPUs (AMD EPYC, Intel Xeon).", "r²SCAN+rVV10 relaxation in VASP, 6 runs (97 to 100 atoms): 479 to 2,809 s each on 16 vCPUs (AMD EPYC, Intel Xeon).", "r²SCAN response to a field in VASP, 4 runs (100 atoms): 1,659 to 3,192 s each on 16 vCPUs (AMD EPYC).", "r²SCAN+rVV10 force constants in VASP, 4 runs (100 atoms): 676 to 943 s each on 16 vCPUs (AMD EPYC).", "r²SCAN+rVV10 elastic constants in VASP, 6 runs (97 to 100 atoms): 937 to 1,542 s each on 16 vCPUs (AMD EPYC, Intel Xeon).", "HSE06 levels in VASP, 4 runs (100 atoms): 219 to 404 s each on 16 vCPUs (AMD EPYC).", "r²SCAN optical spectrum in VASP, 4 runs (100 atoms): 920 to 1,114 s each on 16 vCPUs (AMD EPYC)."]}